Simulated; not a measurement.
{"formula": "ZrO2", "space_group": "P2_1/c", "property": "point defect", "of": {"defect": "Pt on Zr's site"}, "method": {"name": "r²SCAN supercell at one k-point, searched from several starting structures in PBEsol, relaxed in VASP, given its energies by single points in our DFT code, corrected for its size, and set against HSE06's band edges, with VASP's changes of energy in a larger supercell of 144 atoms", "program": "VASP 6.6.1 for the supercells' structures, with our DFT code for their energies, our DFT code for the band edges and the permittivity, and pydefect 0.10.1 for the correction", "known_error": "Twenty-nine levels of Ti to Cu, nearly all in tetrahedral semiconductors, were 0.2 eV from measured ones on average, but both in gaps of over 3.5 eV were 0.8 too high; formation energies were 0.5 eV off for Schottky and Frenkel pairs, nearly all in halides, and a like calculation of neutral oxygen vacancies was 0.8 eV off; those tests had no larger supercell and no 4d or 5d guest. All those tests but the oxygen vacancies' had VASP's energies for the supercells, and not our DFT code's. The cells weren't relaxed again in our DFT code, which would usually change the energies only slightly. A capture's relaxation and emission peak are more sensitive to that."}, "notes": ["Charges from +2 to −4 were calculated, in a supercell of 72 atoms whose images lie 9.6 Å apart. There, at one mean-value k-point, away from Γ, VASP relaxed 68 defect structures with PBEsol, and then, with r²SCAN, the best at each charge that the defect held. A relaxation stops, often at its first step in the second functional, once it is predicted to gain under 4 meV more in the first or 8 meV in the second, and that gain is counted. One that runs out of steps may have up to 50 meV left. The size correction (after Kumagai and Oba) uses a static permittivity of 17 to 23 by axis.", "Where Pt has a partly filled d or f shell, its levels are less sure, since r²SCAN misplaces such a shell.", "Spin–orbit coupling is left out, though it is strong in the 5d shell of Pt, so any level or spin that involves that shell is less sure.", "The remaining notes are on the crystal's structure and ground state.", "The gap in r²SCAN is typically 20 to 30% too narrow, by our tests."], "values": {"host_band_gap_eV": 5.21, "stable_charges": [2, 1, 0, -2, -4], "transition_levels": [{"charges": "+2/+1", "above_valence_band_eV": 0.41, "below_conduction_band_eV": 4.8}, {"charges": "+1/0", "above_valence_band_eV": 1.07, "below_conduction_band_eV": 4.14}, {"charges": "0/-2", "above_valence_band_eV": 2.94, "below_conduction_band_eV": 2.26}, {"charges": "-2/-4", "above_valence_band_eV": 4.44, "below_conduction_band_eV": 0.76}], "formation_energy_with_fermi_level_at_valence_band_top_eV": {"+2": -0.01, "+1": 0.4, "0": 1.47, "-1": 4.88, "-2": 7.36, "-3": 12.29, "-4": 16.25}, "formation_energy_with_fermi_level_in_mid_gap_eV": 1.47, "growth_for_these_energies": {"favours_the_defect": "most", "chemical_potentials_from_elements_at_0_K_eV": {"Pt": 0.0, "Zr": -9.03}, "in_equilibrium_with": ["O₂ gas at 1000 K and 1 bar", "elemental Pt"]}, "unpaired_electrons": {"+2": 0, "+1": 1, "0": 0, "-2": 0, "-4": 0}, "capture_of_a_carrier": {"charge_before": -1, "captures": "electron", "zero_phonon_line_eV": 2.73, "relaxation_energy_eV": 2.48, "mean_phonon_energy_meV": 29, "huang_rhys_factor": null, "classical_barrier_to_nonradiative_capture_eV": 0.01, "emission_peak_if_radiative_eV": null, "emission_width_at_300_K_eV": null}}, "structure": {"cell": {"a": 5.154, "b": 5.225, "c": 5.332, "beta": 99.41}, "sites": [["Zr", "4e", 0.2239, 0.0422, 0.2903], ["O", "4e", 0.0503, 0.7427, 0.5222], ["O", "4e", 0.4313, 0.1674, 0.6551]], "relaxed_in": "r²SCAN", "starting_structure": "a measured one from the Crystallography Open Database"}, "ground_state": {"method": "r²SCAN", "program": "our DFT code", "energy_above_hull_meV_per_atom": 0, "magnetic_order": "none"}, "notes_on_the_results": {"notes": ["Aligned by the mean electrostatic potential, HSE06's valence-band top lies 0.70 eV below r²SCAN's, and its conduction-band bottom 0.36 eV above r²SCAN's, whose gap is 4.15 eV with the supercell's settings. Unless it is said below, a deep level stays put while those edges move, so its depth changes by that edge's shift.", "The formation energies and levels are from single points in our DFT code with r²SCAN, at the same k-point, on the structures that VASP relaxed: the perfect cell's and the defect's at charges of +2, +1, 0, −1, −2, −3 and −4. The elements' energies are our DFT code's too, as the chemical potentials are. The structures, the spins, the orbitals that decide which states count, the changes in the larger supercell and the relaxation that follows a capture are VASP's. So are r²SCAN's own gap and band edges above, and the energy by which the perfect crystal traps a carrier, which therefore compares only roughly with the energies here.", "With r²SCAN, VASP also relaxed the states that are stable or nearly so in a larger supercell, of 144 atoms whose images lie 12.5 Å apart, and corrected them likewise. That changed their energies by +0.05 eV at +2, +0.01 eV at +1, +0.03 eV at 0, +0.04 eV at −1, +0.06 eV at −2, +0.08 eV at −3 and +0.06 eV at −4. The results include those changes, while the structures, the relaxation that follows a capture and any other state's energy are the first cell's. Counting from the valence-band top, the first cell alone gave (+2/+1) at 0.45 eV; (+1/0) at 1.04 eV; (0/−2) at 2.93 eV; (−2/−4) at 4.44 eV.", "The level (0/−2) takes more than one electron at once (negative U), and there the charge −1 lies 0.47 eV higher. The level (−2/−4) takes more than one electron at once (negative U), and there the charge −3 lies 0.49 eV higher.", "At a charge of 0, it has 6 O at 1.98 to 2.13 Å, where Zr had 7 O at 2.05 to 2.27 Å (of which 1 O is now 2.90 Å away), and lies 0.3 Å off the site. At a charge of +1, with one unpaired electron and 65% of the atoms' spin on one Pt and one O, it has 6 O at 1.93 to 2.12 Å, where Zr had 7 O at 2.05 to 2.27 Å (of which 1 O is now 2.91 Å away), and lies 0.3 Å off the site. At a charge of +2, it has 7 O at 1.93 to 2.17 Å, where Zr had 7 O at 2.05 to 2.27 Å. At a charge of −2, it has 4 O at 1.97 to 2.05 Å, where Zr had 7 O at 2.05 to 2.27 Å (of which 3 O are now 3.03 to 3.13 Å away), and lies 0.8 Å off the site. At a charge of −4, it has 2 O at 1.93 to 2.02 Å, where Zr had 7 O at 2.05 to 2.27 Å (of which 5 O are now 2.45 to 3.71 Å away), and lies 1.4 Å off the site, and one O atom has moved 0.9 Å away from the defect's site.", "At a charge of −1 the defect can capture an electron from the conduction-band bottom, which frees 2.73 eV. The atoms then move, by 15.3 amu^½ Å in mass-weighted distance, and give 2.48 eV to phonons, so the emission peaks at 0.25 eV. Of that relaxation, 0.29 eV is the correction for the cell's size, mostly for the ions' polarisation beyond it. The motion and its forces are only those within the cell. By the forces that set off that motion, the phonons' mean energy is 29 meV, and so the Huang–Rhys factor is 85. That makes the band 0.63 eV wide at half its height in the cold, and 0.89 eV at 300 K. The two states' parabolas cross 0.01 eV up, which is the classical barrier to capture without light. Any error in HSE06's gap passes into these energies. This capture is at the level (−1/−2), 2.47 eV above the valence-band top and 2.73 eV below the conduction-band bottom. That isn't among the levels above, since the state at a charge of −1 misses being stable by 0.47 eV where it comes nearest. In that state, with one unpaired electron and 67% of the atoms' spin on one Pt, it has 6 O at 1.99 to 2.27 Å, where Zr had 7 O at 2.05 to 2.27 Å (of which 1 O is now 2.89 Å away), and lies 0.3 Å off the site. Stiff modes rule the phonons' mean energy, and far softer ones the atoms' motion, so that Huang–Rhys factor can't be trusted. This isn't the light of a transition within Pt's own d or f shells, which wasn't calculated. By these energies so much of what the capture frees goes to phonons that it would hardly give light, so its peak and width are only for information. In our tests in GaN, this method's emission peaks were 0.15 to 0.9 eV too low.", "O₂ is taken as no richer than at 1000 K and 1 bar, and all else is at 0 K. With the Fermi level less than 1.53 eV below the conduction-band bottom its energy is below zero, so it would form until it had pushed the Fermi level back.", "The size correction reaches 1.7 eV in the first supercell, so the energy at a charge of −4 is less sure. The level (+2/+1) lies inside r²SCAN's own valence band, and would leave the gap if it moved with that edge to HSE06's. By this method, the last hole at a charge of +2 is bound hardly more deeply, if at all, than one that traps itself in the perfect crystal, which gains 0.38 eV with its self-interaction avoided. So it may belong or pass to the host, and that charge may not be stable. Each charge's spin was chosen at a k-point that splits degenerate levels, and in PBEsol unless another came close there, so a higher one may be the true one. An electron that might trap itself beside it wasn't sought. Only the nearest neighbours are listed, so longer bonds may be left out. HSE06 often makes so wide a gap too narrow, by a few tenths of an eV or, in the widest, by over 2 eV, so levels may lie further from one edge or both than is given, and one just inside the true gap may be missed. The edges' error also passes into the formation energies of charged states, and of those with a shallow or localised carrier.", "The functionals r²SCAN, HSE06 and DD-RSH-CAM agree that this defect can turn positive (a donor level) or negative (an acceptor level), but not on its charges: in r²SCAN and HSE06 it is stable at a charge of +2, +1, 0, −2 and −4; in DD-RSH-CAM at +1, 0, −2 and −4. A level counts here however deep it is, and needn't dope the crystal. Of the levels that can be compared, (+1/0) differs most: r²SCAN, HSE06 and DD-RSH-CAM put it 21%, 17% and 27% of the way up their gaps, and differ by 10% of the gap. These results aren't independent: each hybrid starts from r²SCAN's structures and spins and tries no other charge, and r²SCAN takes HSE06's band edges. The programs differ too, since r²SCAN's energies are our DFT code's and a hybrid's are VASP's, which can account for part of any disagreement. In r²SCAN, the two programs put this defect's levels up to 0.03 eV apart, or 0.6% of the gap."]}, "run_times": {"this_property": ["Our DFT code, r²SCAN single point, 9 runs: from 8 s (12 atoms, 72 k-points) to 39 s (72 atoms, 1 k-point) on 4 vCPUs, summing to 3.1 min.", "Our DFT code, HSE06 single point with band energies (12 atoms, 40 k-points, bands at 5 k-points): 29 s on 16 vCPUs (AMD EPYC).", "Our DFT code, r²SCAN single point with band energies (12 atoms, 126 k-points, bands at 4 k-points): 7 s on 4 vCPUs (AMD EPYC).", "Our DFT code, r²SCAN DFPT Γ-point phonons, permittivity and Born charges with their ground state (12 atoms, 72 k-points, further k-points of its own for the field's response): 28 s on 16 vCPUs (Intel Xeon).", "pydefect, finite-size charge corrections, 79 runs: 2 to 3 s each on 4 vCPUs (AMD EPYC), summing to 3.3 min.", "Its runs, timed or not, include those on the perfect crystal, and any on an element, but not those behind its hull of competing phases."]}}